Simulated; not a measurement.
{"formula": "Hf3CoGa3Ge2", "space_group": "P-62m", "property": "Bader charges", "method": {"name": "r²SCAN, with Bader's analysis of the density", "program": "our DFT code", "known_error": "In our tests on over 100 crystals, our DFT code's and VASP's mean charges of an element differed by 0.01 e in the median, and by about 0.3 e at most, in perchlorates, where our DFT code's match a calculation with all the electrons."}, "notes": ["A Bader charge is not an oxidation state: in a salt it's usually smaller, and in an alloy it also counts how the atoms share the space.", "Our own script averages the atoms' charges, and gives any maximum of the density on a bond between two like atoms of a non-metal or metalloid to those atoms.", "Electrons between the atoms, as in an electride, count as an atom's unless the density has a maximum there.", "The values leave out spin–orbit coupling.", "The remaining notes are on the crystal's structure and ground state.", "r²SCAN puts the magnetic metals Cr, Fe and Co too low in energy beside many of their compounds, so one that has been made can seem unstable, most of all where that element is among its competing phases.", "r²SCAN can give a metal moments that are too large, or that the real one lacks, and can choose the wrong order."], "structure": {"cell": {"a": 6.685, "c": 3.836}, "sites": [["Hf", "3f", 0.3871, 0, 0], ["Co", "1a", 0, 0, 0], ["Ga", "3g", 0.764, 0, 0.5], ["Ge", "2d", "1/3", "2/3", 0.5]], "relaxed_in": "r²SCAN", "starting_structure": "a calculated one from the Alexandria database"}, "values": {"mean_charges_e": {"Hf": 1.45, "Co": -0.92, "Ga": -0.14, "Ge": -1.51}, "mean_basin_volumes_Å3": {"Hf": 14.9, "Co": 14.2, "Ga": 15.3, "Ge": 21.8}}, "ground_state": {"method": "r²SCAN", "program": "our DFT code", "energy_above_hull_meV_per_atom": 91, "magnetic_order": "ferromagnetic"}, "run_times": {"this_property": ["Our DFT code, r²SCAN single point with Bader charges (9 atoms, 832 k-points, spin-polarised): 2.2 min on 4 vCPUs (AMD EPYC)."]}}